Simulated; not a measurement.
{"property": "energy of a planar fault", "host": "InP", "host_structure": "wurtzite", "fault": "I1 stacking fault on (0 0 0 1)", "series": ["The I1 stacking fault on (0 0 0 1) in wurtzite crystals", "Planar faults in wurtzite InP"], "definition": "The energy is the excess over the perfect crystal, for each unit of the fault's area. A negative energy means that the faulted crystal lies below the perfect one.", "method": "r²SCAN, with plane waves and PAW, in a periodic cell of 30 atoms with no vacuum, and one fault in its 51 Å. The stacking defines the structure, so none was searched for. The atoms and the cell relaxed along the normal, keeping the threefold symmetry. The plane waves faded out smoothly about a cutoff of 360 eV, with Gaussian smearing of 0.01 eV, and energies are taken to zero width. It was relaxed on 7×7×1 (generalised) k-points, and its energy is on 11×11×1 (generalised). The DFT code's search for lower electronic states ran on each final structure, and included magnetic ones. HSE06, PBEsol and LDA repeated it as single points on r²SCAN's structures, at 300, 300 and 300 eV. The structures were scaled by 0.995 for PBEsol and 0.986 for LDA, which brings the pure host to that functional's own volume. HSE06 took the coarser mesh, and its energies add r²SCAN's change from that to the finer one. TASK gave band edges alone. There is no spin–orbit coupling, and no vibration or temperature. Neighbours are listed out to 3.12 Å, or to 1.22 times the nearest one's distance if that is more.", "known_errors": "Against measured intrinsic, I2 and single Shockley faults in 20 semiconductors, the median error was 10% (6 mJ/m²) in r²SCAN, 11% in HSE06, 18% in PBEsol and 29% in LDA. r²SCAN missed by a factor of 1.7 to 4.6 in ZnO, where it was low, and in GaN, InN, BeO, ZnS and ZnSe, where it was high. Other stackings' energies weren't checked. Cells half as long again moved 14 faults' energies by 1.2 mJ/m² (0.5%) on average, and at most by 9 (2.5%).", "fault_energy_mJ_per_m2": {"r2SCAN": -11.2, "HSE06": -9.7, "PBEsol": -11.5, "LDA": -13.5}, "agreement": "The methods agree on the sign. They span 3.8, or 33% of their mean size.", "band_edges": {"about": "These are one-electron levels of the repeated cell, with no exciton. Each shift is from the perfect crystal's edge, aligned by the atoms' potentials midway between faults, and a narrowing over the gap means that the bands overlap. r²SCAN looked for the edges at the crystal's valleys and along lines of the plane's zone, and the other functionals took its best k-points, which are in the cell's first two reciprocal vectors. A share is a level's within 6 Å of a fault's middle, where 27% of the atoms lie. A level that the fault binds weakly or repels depends on the faults' spacing, and on the field that their steps of potential leave between them. A shift away from the gap comes from the repetition, and a lone fault has none. Against 12 measured falls of an exciton's energy at stacking faults, HSE06's narrowing had a median error of 23% (0.03 eV). It was within 15% for six of seven faults in 4H-SiC and 78% too large for the (4,1) fault, and 31 to 52% too small in GaN, ZnO and GaAs. Other boundaries' levels weren't checked. Cells half as long again moved five narrowings by 0.02 eV (14%) on average, and more than doubled 3C-SiC's, which is polar.", "HSE06": {"perfect_gap_eV": 1.416, "narrowing_eV": 0.005, "last_filled_level": {"shift_eV": -0.002, "share_near_a_fault": 0.22, "k_in_the_plane": [0.0, 0.0]}, "first_empty_level": {"shift_eV": -0.008, "share_near_a_fault": 0.29, "k_in_the_plane": [0.0, 0.0]}}, "r2SCAN": {"perfect_gap_eV": 1.1, "narrowing_eV": 0.006, "last_filled_level": {"shift_eV": -0.002, "share_near_a_fault": 0.22, "k_in_the_plane": [0.0, 0.0]}, "first_empty_level": {"shift_eV": -0.008, "share_near_a_fault": 0.29, "k_in_the_plane": [0.0, 0.0]}}, "TASK": {"perfect_gap_eV": 1.904, "narrowing_eV": 0.008, "last_filled_level": {"shift_eV": -0.002, "share_near_a_fault": 0.23, "k_in_the_plane": [0.0, 0.0]}, "first_empty_level": {"shift_eV": -0.01, "share_near_a_fault": 0.3, "k_in_the_plane": [0.0, 0.0]}}, "agreement_on_the_narrowing": "Every method is within 0.01 of zero."}, "rise_in_an_electron's_potential_energy_across_the_fault_towards_the_cation_face_eV": {"r2SCAN": -0.016, "HSE06": -0.019, "PBEsol": -0.012, "LDA": -0.009}, "at_the_fault_r2SCAN": {"energy_for_each_cell_of_the_plane_meV": -10.6, "area_of_that_cell_ang2": 15.05, "on_the_coarser_mesh_mJ_per_m2": -11.2, "expansion_along_the_normal_ang": -0.009, "before_relaxing_mJ_per_m2": -11.0, "layers_by_cubic_or_hexagonal_stacking": "hhhhhhhchhhhhhh", "nearest_inequivalent_atoms": [{"element": "In", "height_ang": -4.7, "stacking": "hexagonal", "neighbours_ang": "3 P at 2.556, 1 P at 2.564", "bader_charge_e": 0.98}, {"element": "P", "height_ang": -2.14, "stacking": "hexagonal", "neighbours_ang": "3 In at 2.554, 1 In at 2.564", "bader_charge_e": -0.98}, {"element": "In", "height_ang": -1.28, "stacking": "cubic", "neighbours_ang": "4 P at 2.555", "bader_charge_e": 0.98}, {"element": "P", "height_ang": 1.28, "stacking": "cubic", "neighbours_ang": "4 In at 2.556", "bader_charge_e": -0.98}, {"element": "In", "height_ang": 2.14, "stacking": "hexagonal", "neighbours_ang": "3 P at 2.556, 1 P at 2.564", "bader_charge_e": 0.98}, {"element": "P", "height_ang": 4.7, "stacking": "hexagonal", "neighbours_ang": "3 In at 2.556, 1 In at 2.564", "bader_charge_e": -0.99}]}, "perfect_crystal_r2SCAN": {"space_group": "P6_3mc (186)", "unstrained_cell_to_which_the_indices_refer": {"a_ang": 4.169, "b_ang": 4.169, "c_ang": 6.846, "alpha": 90.0, "beta": 90.0, "gamma": 120.0}, "bulk_modulus_at_fixed_shape_and_sites_GPa": 68, "unstrained_gap_eV": 1.1, "atoms": [{"element": "P", "neighbours_ang": "3 In at 2.556, 1 In at 2.564", "bader_charge_e": -0.98}, {"element": "In", "neighbours_ang": "3 P at 2.556, 1 P at 2.564", "bader_charge_e": 0.98}]}, "structure_r2SCAN": {"space_group": "R3m (160)", "cell_ang": [[4.169, 0.0, 0.0], [2.084, 3.61, 0.0], [-2.084, 1.203, 51.332]], "atoms_ang": ["In 0.000 0.000 0.005", "P 2.084 3.610 2.568", "In 2.084 1.203 3.427", "P 2.084 1.203 5.991", "In 2.084 3.610 6.850", "P 2.084 3.610 9.414", "In 2.084 1.203 10.273", "P 2.084 1.203 12.837", "In 2.084 3.610 13.696", "P 2.084 3.610 16.259", "In 2.084 1.203 17.119", "P 2.084 1.203 19.682", "In 2.084 3.610 20.541", "P 2.084 3.610 23.106", "In 2.084 1.203 23.960", "P 2.084 1.203 26.517", "In 0.000 2.407 27.377", "P 0.000 2.407 29.941", "In 2.084 1.203 30.800", "P 2.084 1.203 33.364", "In 0.000 2.407 34.223", "P 0.000 2.407 36.787", "In 2.084 1.203 37.646", "P 2.084 1.203 40.209", "In 0.000 2.407 41.069", "P 0.000 2.407 43.632", "In 2.084 1.203 44.491", "P 2.084 1.203 47.055", "In 0.000 2.407 47.914", "P 0.000 2.407 50.478"]}, "run_times": ["r²SCAN relaxation of the perfect crystal, in the DFT code (4 atoms): 10 s on 8 vCPUs (AMD EPYC).", "r²SCAN relaxation of a fault, with single points of it and of the perfect crystal, in the DFT code (30 atoms): 83 s on 16 vCPUs (AMD EPYC).", "HSE06 single points on r²SCAN's structures, in the DFT code (32 atoms): 524 s on 16 vCPUs (Intel Xeon).", "PBEsol search for the perfect crystal's volume, in the DFT code (4 atoms): 5 s on 8 vCPUs (AMD EPYC).", "PBEsol single points on r²SCAN's structures, in the DFT code (30 atoms): 241 s on 16 vCPUs (Intel Xeon).", "LDA search for the perfect crystal's volume, in the DFT code (4 atoms): 5 s on 8 vCPUs (AMD EPYC).", "LDA single points on r²SCAN's structures, in the DFT code (30 atoms): 70 s on 16 vCPUs (AMD EPYC).", "TASK single points on r²SCAN's structures, in the DFT code (30 atoms): 127 s on 16 vCPUs (AMD EPYC)."]}